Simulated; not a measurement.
{"material": "amorphous Sn₃₅In₂₆Ga₂₄Si₁₅ oxide", "nominal_atomic_percent": {"Ga": 8.73, "In": 9.45, "O": 63.64, "Si": 5.45, "Sn": 12.73}, "how_its_cells_were_made": "The learned potential PET-MAD-S 1.6 cooled 6 melts of about 100 atoms (starting temperature 3500 to 4000 K) at 76 to 89 K/ps, with its pressure corrected to DFT's, to 45% of their starting temperature, and then to 300 K in a few ps. VASP, in r²SCAN+rVV10 without spin, then relaxed each glass's atoms and volume at 0 K. Springs kept the hot anions from pairing. So fast a quench leaves more disorder than a real glass has, and the composition may really crystallise or unmix.", "cells": 6, "density": {"method": "The volume that VASP's r²SCAN+rVV10 gave after the learned potential's quench.", "known_error": "It was 4% from the measured density (root mean square) in 45 oxide glasses and dense films.", "g_per_cm3": 5.73}, "thermal_conductivity": {"method": "Calculated by the harmonic theory of Allen and Feldman, in r²SCAN+rVV10 without spin, by our plane-wave PAW DFT code. That relaxed each cell's atoms again at its volume, to 0.003 eV/Å, and found its force constants by perturbation theory, at 500 eV and Γ. They were interpolated to 4×4×4 wavevectors, with the long-ranged forces of the Born charges. A mode's diffusivity sums its couplings to the others by the heat flux, and we gave that sum's delta function a Gaussian's standard deviation of 1.1 to 1.2 meV, which is four spacings of the lower half of the modes. The modes have Bose–Einstein statistics, and the structure is frozen at every temperature. Anharmonicity, the long free paths of sound waves, any electrons' heat and a film's interfaces are left out.", "known_error": "It usually reads low, and it failed its check on films. For about 55 bulk oxide glasses at room temperature, it gave a median 0.8 of the measured value, and 0.65 to 1.1 for eight in ten. About a quarter of those were measured as diffusivities, which we multiplied by our own heat capacities. For 19 oxide and nitride films the median was 0.8 too, but that range was 0.5 to 1.6, and it predicted the changes between one laboratory's films no better than assuming none. In–Zn and In–Ga–Zn oxides read 0.45 to 0.75, and no oxide of Hf or Zr could be checked. Other temperatures are nearly unchecked, and the cold values can be much lower still, as Si₃N₄'s was at 100 K.", "numerical_tests": "In tests on three to fourteen oxide cells each, other k-points, a higher cutoff or HSE06 moved the value at 300 K by under 2%. Twice the atoms moved Al₂O₃'s by 2%, and SiO₂'s by −1 ± 8%. VASP's force constants, with our own sum, agreed within 3% in two cells.", "at_300_k_w_per_m_k": 0.72, "its_standard_error_over_the_cells": 0.02, "by_cell_at_300_k_w_per_m_k": {"1": 0.777, "2": 0.686, "3": 0.705, "4": 0.744, "5": 0.736, "6": 0.671}, "thermal_diffusivity_at_300_k_mm2_per_s": 0.301, "by_temperature_w_per_m_k": {"100 K": 0.398, "150 K": 0.527, "200 K": 0.615, "250 K": 0.677, "300 K": 0.72, "400 K": 0.774, "500 K": 0.804, "600 K": 0.822}}, "minimum_thermal_conductivity": {"method": "Cahill and Pohl's formula, for comparison, with the speeds of sound from Voigt's averages of VASP's r²SCAN+rVV10 elastic constants. For those a learned potential proposed how the ions follow a strain.", "known_error": "For about 75 oxides and nitrides, the value at 300 K was a median 1.0 times the measured one, and 0.7 to 1.6 for eight in ten. Such cells' Young's moduli average about a fifth under the measured ones, so the speeds are probably a tenth low.", "longitudinal_and_transverse_speeds_km_per_s": [5.27, 2.74], "at_300_k_w_per_m_k": 0.97, "at_high_temperature_w_per_m_k": 1.1}, "thermodynamics": {"method": "Our harmonic sums over the same r²SCAN+rVV10 modes of our DFT code, at constant volume.", "known_error": "They weren't checked against measurements. They leave out anharmonicity, expansion, the glass transition and the configurational entropy.", "heat_capacity_j_per_g_k": {"100 K": 0.173, "150 K": 0.259, "200 K": 0.326, "250 K": 0.378, "300 K": 0.417, "400 K": 0.469, "500 K": 0.5, "600 K": 0.519}, "vibrational_entropy_at_300_k_j_per_k_and_mole_of_atoms": 19.2, "zero_point_energy_mev_per_atom": 73.3}, "vibrations": {"method": "Our sums over the same harmonic r²SCAN+rVV10 modes and Allen–Feldman diffusivities of our DFT code, with the cells pooled. A participation ratio is 1 where all atoms share a mode's energy equally.", "known_error": "They weren't checked against measurements. In four cells of various glasses, VASP's wavenumbers agreed within about 5 cm⁻¹ (root mean square). So small a cell describes the lowest band poorly, and overstates a localised mode's participation ratio.", "columns": ["per cent of the modes", "their mean diffusivity in mm²/s", "per cent of the conductivity at 300 K", "their mean participation ratio at Γ", "per cent of the infrared intensity at Γ, by the Born charges of every cell"], "by_wavenumber_per_cm": {"0 to 100": [8.6, 0.563, 21.9, 0.23, 1.1], "100 to 200": [18.6, 0.402, 32.6, 0.34, 5.0], "200 to 300": [16.7, 0.275, 18.6, 0.38, 11.1], "300 to 400": [12.0, 0.202, 8.8, 0.31, 12.5], "400 to 500": [11.1, 0.197, 6.8, 0.25, 16.9], "500 to 600": [11.5, 0.209, 6.4, 0.25, 19.3], "600 to 700": [9.1, 0.186, 3.7, 0.18, 10.7], "700 to 800": [5.5, 0.081, 0.8, 0.09, 5.3], "800 to 900": [2.7, 0.054, 0.2, 0.05, 5.5], "900 to 1000": [2.6, 0.068, 0.2, 0.05, 6.6], "1000 to 1100": [1.4, 0.072, 0.1, 0.03, 5.6], "1100 to 1200": [0.2, 0.045, 0.0, 0.03, 0.4]}}, "dielectric_response": {"method": "Perturbation theory in r²SCAN+rVV10 by our DFT code, on a shifted 2×2×2 mesh, with the ions' part from the harmonic modes at Γ. One soft mode can dominate that part in a cell, so these are medians over every cell.", "known_error": "These weren't themselves checked against measurements. In 356 oxide cells both constants were a median 2% above those of a method in VASP, whose static constant erred by about 25% against measured oxides. That one was 1.6 to 1.8 times too high for five of nine films with much La or Zr, and only 0.4 to 0.6 of the four highest measured constants, those of Nb₂O₅, SrTa₂O₆, LaLuO₃ and a bismuth borate.", "electronic_dielectric_constant": 3.79, "static_dielectric_constant": 13.2, "mean_born_charges_e": {"Ga": 2.99, "In": 3.3, "O": -1.99, "Si": 3.37, "Sn": 4.0}}, "run_times": ["r²SCAN+rVV10 relaxation, perturbation theory with a field and Allen–Feldman sums in our DFT code, 6 runs (99 to 102 atoms): 556 to 695 s each on 16 vCPUs (AMD EPYC)."]}